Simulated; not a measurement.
{"property": "core-level binding energies and their shifts (XPS)", "surface": "dried amorphous SiO₂, with strained, exposed Si and 1.4 free OH per nm²", "species": "SiMe3(NHSiMe3) (hexamethyldisilazane), adsorbed whole. Its N is bonded to 1 Si of the surface.", "structure_from": "r²SCAN+rVV10 in our DFT code relaxed it, after a search with a learned potential. It's the lowest structure found in which the adsorbate stays whole, and its reactions, which may lead lower, weren't searched for.", "series": ["Core levels after adsorption of trimethylsilyl compounds, Me3SiX, on dried amorphous SiO₂, with strained, exposed Si and 1.4 free OH per nm², changing the group X", "Core levels after adsorption of SiMe3(NHSiMe3) on amorphous SiO₂, changing how the surface is ended"], "slab": "The slab was cut from a glass that the learned potential PET-MAD-S 1.6 quenched from the melt, and that r²SCAN+rVV10 relaxed to zero stress. Its lower part is held, and the cut bonds there are capped with H or OH. That potential chose which silanols to condense, and annealed the top, and r²SCAN+rVV10 then chose among several forms. Here its cell has 58 O, 31 Si, 27 H, 6 C and N in all, on 1.45 nm², which makes 0.69 of the added species per nm². This is one patch of 1.5 nm² of one glass, whose sites differ from each other and from other patches'. It has strained small rings, and hollows about 5 Å deep. Its two silanols are a vicinal pair, with no hydrogen bond. One top Si is strongly flattened, and may be unusually reactive. The clean face is metastable, as a rearranged form of a slab of 95 atoms lies about 2.4 eV lower in r²SCAN+rVV10.", "definition": "A binding energy is the energy that takes one electron out of that atom's core shell, with the other electrons relaxed and the nuclei held, as in the main line of an X-ray photoelectron spectrum (XPS). It counts from the clean face's vacuum level, with the substrate's own lines held where they are on the clean face, as spectra are aligned in practice. A measured spectrum counts from the sample's Fermi level, and so lies several eV lower, so it's the distances between the lines here, the substrate's included, that compare with one. A shift is this line less the other, so that a positive one is a higher binding energy. Its initial-state part is the change in the depth of the shell's Kohn–Sham level without a hole, and its final-state part is the rest, which is negative where the hole is better screened. Satellites, multiplets and vibrations are left out.", "method": "Plane-wave PAW DFT in VASP 6.6.1, in r²SCAN, HSE06 and PBEsol, all on that one structure, with a cutoff of 450 eV, real-space projectors, Gaussian smearing of 0.05 eV, the Γ point, and the Coulomb kernel cut off across the vacuum. The PAW files are O, Si_GW, H, C and N_GW. Each energy is the difference of two self-consistent total energies, with and without the hole (ΔSCF). The hole is spherical and has no spin, and the rest of the core is frozen. The runs have no spin. The electron leaves the slab. Our own classical correction turns the thin slab, with a hole in every cell, into a thick solid with one hole. It treats the hole as a charge in a layered dielectric (after Komsa and Pasquarello, Phys. Rev. Lett. 110, 095505, 2013), whose permittivity is the slab's own answer to a field in r²SCAN. With a hole the bands' fillings are held, with few or no empty bands, so VASP's warnings of too few bands and of their order are expected. The energy is minimised until a step gains under 3 meV, or for at most 16 steps (twice, if those still gain over 30), in PBEsol from the ground state's orbitals, and then in each other functional from the last one's. That aims at the state which grows out of the ground state, though where the hole pulls an empty level down, electrons can drift into it. Charges are Bader's, from critic2, and count the hole's own. They're only a rough guide to a shift, since a hole makes its atom's basin swell, and the border between two atoms of one element moves easily. So a species' gain of Bader electrons overstates what the hole draws from the slab, most of all where its atom is bonded to the surface. A bond here is a distance within about 0.4 Å of the sum of two covalent radii.", "scale": "The calculation gives only differences, so each functional is made to match one measured line of each element, which no shift depends on: Si 2p3/2 at 107.1 eV in SiH4 gas (our estimate from the 107.3 eV that Ozaki et al., 2016 give for Si 2p, which we take for the doublet's centre); N 1s at 405.52 eV in NH3 gas (as given by Jana and Herbert, 2023); C 1s at 290.84 eV in CH4 gas (as given by Wang and Chong, 2025); O 1s at 539.9 eV in H2O gas (as given by Ozaki et al., 2016).", "known_errors": "Our lab check was on OH, water and small molecules on oxides, half of them on TiO₂. r²SCAN missed 14 measured shifts between two lines of one element in one sample by 0.30 eV on average, or 11% of their mean size (HSE06 by 0.31 eV and PBEsol by 0.29 eV), and by 1.1 at most, and had the right sign in 14 of the 14 of 0.2 eV or more. It missed 4 distances between lines of unlike elements by 0.34 eV on average, or 0.16% (HSE06 by 0.26 eV and PBEsol by 0.53 eV), and by 0.5 at most. That met our own marks. It had no case like this one, with such a species on this sort of substrate, so these values' errors may be larger. On the molecules by which we chose the PAW files, r²SCAN's shifts differed on average from those of all-electron PySCF, whose whole core relaxes, by 0.18 eV for Si (7%; 6 molecules; 0.11 eV in the final-state part alone), 0.04 eV for N (1%; 8 molecules; 0.02 eV in the final-state part alone), 0.05 eV for C (1%; 10 molecules; 0.03 eV in the final-state part alone) and 0.03 eV for O (2%; 8 molecules; 0.05 eV in the final-state part alone). In tests on a few insulators and semiconductors, a line moved by 0.03 eV on average and 0.16 at most with the holes twice as far apart, at the same coverage (21 holes, in PBEsol); by 0.03 eV on average and 0.10 at most with a thicker slab (9 holes, in PBEsol); by 0.01 eV on average and 0.08 at most with a finer k-mesh (15 holes, in PBEsol); by 0.03 eV on average and 0.13 at most with a cutoff of 600 eV and exact projectors (9 holes, in r²SCAN). Between our thin slabs of one compound, the distance of the substrate's own lines from each other varies by up to about 0.4 eV (0.7 in SrTiO₃). No shift of a surface species from a free molecule was checked against measurements, and such a one also has the error of the face's vacuum level. The lines are for this coverage, and include the field of the species in the other cells. In three PBEsol tests outside metals, a quarter of the coverage moved a line by 0.14 to 0.37 eV, or 14 to 27% of the species' change to the vacuum level. A line also depends on its structure: bonds 0.02 Å shorter moved one molecule's Hf 4f by 0.22 eV.", "substrate": {"about": "Its own lines are of a hole on one atom near the clean slab's middle, which is only 5 Å under its outermost atoms, moved by their initial-state shifts to the mean of that element's atoms there.", "binding_energy_eV": {"Si 2p3/2": {"r²SCAN": 108.81, "HSE06": 108.85, "PBEsol": 108.57}, "O 1s": {"r²SCAN": 538.17, "HSE06": 538.16, "PBEsol": 538.18}}, "standard_deviation_of_those_atoms'_levels_in_r²SCAN_eV": {"Si": 0.18, "O": 0.16}, "electronic_permittivity_in_the_slab's_middle_in_r²SCAN": 2.3, "change_of_the_vacuum_level_from_the_clean_face's_in_r²SCAN_eV": -1.15}, "lines": [{"line": "Si 2p3/2", "atom": "Si1", "which_is": "Si in SiMe3(NHSiMe3), bonded to 3 C and N", "atoms_like_it_with_itself": 2, "bond_lengths_ang": {"C": [1.85, 1.86, 1.87], "N": [1.86]}, "height_over_the_clean_face's_outermost_heavy_atom_ang": 1.4, "binding_energy_eV": {"r²SCAN": 107.14, "HSE06": 107.19, "PBEsol": 107.07}, "shifts": [{"from": "the substrate's own line", "eV": {"r²SCAN": -1.67, "HSE06": -1.66, "PBEsol": -1.5}, "initial-state_part_in_r²SCAN_eV": -1.21, "final-state_part_in_r²SCAN_eV": -0.46}, {"from": "free SiMe3(NHSiMe3)'s Si bonded to N and 3 C", "eV": {"r²SCAN": 1.25, "HSE06": 1.28, "PBEsol": 1.18}, "initial-state_part_in_r²SCAN_eV": 1.95, "final-state_part_in_r²SCAN_eV": -0.7}], "in_r²SCAN": {"bader_charge_without_and_with_the_hole_e": [2.83, 1.94], "species'_gain_of_bader_electrons_with_the_hole": 0.09, "range_of_the_like_atoms'_initial-state_shifts_from_this_one_eV": [0.0, 0.11], "correction_for_the_hole's_images_already_included_eV": 2.46}}, {"line": "N 1s", "atom": "N2", "which_is": "N in SiMe3(NHSiMe3), bonded to H and 2 Si, and to Si of the surface", "atoms_like_it_with_itself": 1, "bond_lengths_ang": {"H": [1.03], "Si": [1.84, 1.86], "surface Si": [1.91]}, "height_over_the_clean_face's_outermost_heavy_atom_ang": 0.3, "binding_energy_eV": {"r²SCAN": 405.33, "HSE06": 405.41, "PBEsol": 405.33}, "shifts": [{"from": "free SiMe3(NHSiMe3)'s N bonded to H and 2 Si", "eV": {"r²SCAN": 2.22, "HSE06": 2.29, "PBEsol": 2.13}, "initial-state_part_in_r²SCAN_eV": 3.15, "final-state_part_in_r²SCAN_eV": -0.93}], "in_r²SCAN": {"bader_charge_without_and_with_the_hole_e": [-1.99, -1.59], "species'_gain_of_bader_electrons_with_the_hole": 0.15, "correction_for_the_hole's_images_already_included_eV": 2.37}}, {"line": "C 1s", "atom": "C3", "which_is": "C in SiMe3(NHSiMe3), bonded to 3 H and Si", "atoms_like_it_with_itself": 1, "bond_lengths_ang": {"H": [1.09, 1.09, 1.09], "Si": [1.85]}, "height_over_the_clean_face's_outermost_heavy_atom_ang": 0.7, "binding_energy_eV": {"r²SCAN": 289.87, "HSE06": 289.91, "PBEsol": 289.88}, "shifts": [{"from": "free SiMe3(NHSiMe3)'s C bonded to 3 H and Si", "eV": {"r²SCAN": 0.28, "HSE06": 0.3, "PBEsol": 0.24}, "initial-state_part_in_r²SCAN_eV": 1.0, "final-state_part_in_r²SCAN_eV": -0.72}], "in_r²SCAN": {"bader_charge_without_and_with_the_hole_e": [-0.8, -1.42], "species'_gain_of_bader_electrons_with_the_hole": 0.07, "correction_for_the_hole's_images_already_included_eV": 2.41}}, {"line": "C 1s", "atom": "C4", "which_is": "C in SiMe3(NHSiMe3), bonded to 3 H and Si", "atoms_like_it_with_itself": 5, "bond_lengths_ang": {"H": [1.09, 1.09, 1.09], "Si": [1.87]}, "height_over_the_clean_face's_outermost_heavy_atom_ang": 2.0, "binding_energy_eV": {"r²SCAN": 290.58, "HSE06": 290.62, "PBEsol": 290.58}, "shifts": [{"from": "free SiMe3(NHSiMe3)'s C bonded to 3 H and Si", "eV": {"r²SCAN": 0.99, "HSE06": 1.02, "PBEsol": 0.94}, "initial-state_part_in_r²SCAN_eV": 1.57, "final-state_part_in_r²SCAN_eV": -0.58}], "in_r²SCAN": {"bader_charge_without_and_with_the_hole_e": [-0.78, -1.41], "species'_gain_of_bader_electrons_with_the_hole": 0.07, "range_of_the_like_atoms'_initial-state_shifts_from_this_one_eV": [-0.17, 0.02], "correction_for_the_hole's_images_already_included_eV": 2.51}}, {"line": "Si 2p3/2", "atom": "Si5", "which_is": "surface Si bonded to 4 O, and to N of the species", "atoms_like_it_with_itself": 1, "bond_lengths_ang": {"O": [1.68, 1.73, 1.74, 1.77], "species N": [1.91]}, "height_over_the_clean_face's_outermost_heavy_atom_ang": -1.4, "binding_energy_eV": {"r²SCAN": 109.08, "HSE06": 109.15, "PBEsol": 108.81}, "shifts": [{"from": "the substrate's own line", "eV": {"r²SCAN": 0.27, "HSE06": 0.3, "PBEsol": 0.24}, "initial-state_part_in_r²SCAN_eV": 0.7, "final-state_part_in_r²SCAN_eV": -0.43}], "in_r²SCAN": {"bader_charge_without_and_with_the_hole_e": [3.21, 3.26], "correction_for_the_hole's_images_already_included_eV": 2.26}}], "agreement_of_the_functionals": {"shifts_whose_sign_they_agree_on": 6, "shifts_whose_sign_they_disagree_on": 0, "their_mean_span": "0.10 eV, or 9% of the shifts' mean size"}, "clean_face's_top_atoms'_binding_energies_in_r²SCAN_eV": ["Si bonded to 4 O, 1.1 Å deep: 109.34"], "structure": {"about": "In Å, with z along the outward normal. The atoms with lines are numbered, and the rest of the species and the slab's nearest atoms follow.", "cell_ang": [[12.048, 0.0, 0.0], [-0.184, 12.041, 0.0], [0.0, 0.0, 24.0]], "atoms": ["Si1 0.00 0.00 0.00", "N2 1.08 0.98 -1.16", "C3 -0.13 -1.68 -0.77", "C4 3.44 1.52 0.59", "Si5 0.27 1.27 -2.86", "C -1.60 0.90 0.30", "H -1.58 1.92 -0.10", "H -2.45 0.38 -0.15", "H -1.79 0.97 1.37", "H -0.59 -1.66 -1.76", "H -0.73 -2.34 -0.14", "H 0.86 -2.13 -0.87", "C 0.87 -0.20 1.64", "H 0.99 0.73 2.20", "H 1.84 -0.69 1.55", "H 0.23 -0.85 2.24", "C 3.10 3.08 -1.90", "Si 2.15 2.32 -0.50", "C 1.11 3.54 0.44", "H 3.54 2.30 -2.53", "H 3.94 3.66 -1.49", "H 2.51 3.71 -2.56", "H 0.42 4.07 -0.23", "H 0.52 3.07 1.22", "H 1.76 4.28 0.92", "H 4.27 2.22 0.69", "H 3.86 0.61 0.12", "H 3.11 1.26 1.59", "H 1.75 0.25 -1.44", "O 1.15 2.24 -3.91", "O -1.26 0.47 -2.83", "O -0.45 2.74 -2.27", "O 1.23 -0.12 -3.40", "H 2.55 5.34 -1.24", "O 2.93 6.22 -1.30", "O -2.98 2.41 -2.45", "O 2.91 8.69 -1.99", "O -1.85 7.66 -1.80", "O 2.64 3.87 -5.40", "O 3.39 0.66 -4.86", "O -4.12 -0.08 -2.43", "O -1.50 5.07 -2.10", "O -1.11 1.78 -5.40", "Si -2.87 0.85 -3.02", "O 5.00 2.72 -5.07", "Si -1.76 3.55 -2.71", "Si 1.28 2.99 -5.31", "Si 2.38 -0.56 -4.46", "Si 4.92 1.09 -5.16", "O 0.58 6.97 -2.20", "H -2.79 7.66 -1.96", "O 5.90 0.41 -4.06", "O -0.91 -0.85 -5.25"]}, "run_times": ["the ground state of a slab in VASP, in PBEsol and then r²SCAN and then HSE06, with its answer to a field (123 atoms): 1,119 s on 16 vCPUs (Intel Xeon).", "a core hole of a slab in VASP, in PBEsol and then r²SCAN and then HSE06, 5 runs (123 atoms): 402 to 662 s each on 16 vCPUs (AMD EPYC, Intel Xeon)."]}